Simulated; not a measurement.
{"formula": "SrCa5O6", "space_group": "C2/m", "property": "phonon spectrum", "method": {"name": "harmonic phonons by finite displacements in r²SCAN", "program": "The DFT code for the forces and phonopy 4.13 for the interpolation, with our own scripts for the force constants and sums", "known_error": "In our tests of r²SCAN on insulators without moments, the highest optical frequency at Γ, without any longitudinal shift, was typically 1.3% from the measured one (91 crystals) and the entropy at 298 K 1.2% (62), with nine in ten within about 6 and 4%, but one soft polar mode was 30% too low."}, "notes": ["The force constants are from frozen waves at 6 distinct wavevectors, on a superlattice that is at least 11 Å across.", "The LO–TO splitting is from Born charges and ε∞ found by perturbation theory with r²SCAN.", "The optical frequencies at Γ are without the shift of the longitudinal modes.", "The sums over the modes are given whether or not the crystal survives to each temperature, and leave out anharmonicity and thermal expansion.", "An instability between the calculated wavevectors could be missed, as could a weak one to a uniform strain.", "The Debye temperature is that of a Debye spectrum with the same mean frequency, and can lie far from the usual one, which rests on the sound waves.", "The dispersion's lines are in the reciprocal axes of the conventional cell, and run from Γ up to the wave that doubles the primitive cell. A point with * is interpolated, which is least sure for the lowest branches, and can make a real mode imaginary. At ζ = 0 the longitudinal modes have their shift for that direction.", "Wavevectors q are in the reciprocal axes of the conventional cell. After ≡ comes the shortest equivalent one.", "The remaining notes are on the crystal's structure and ground state.", "The gap in r²SCAN is typically 20 to 30% too narrow, by our tests."], "values": {"has_imaginary_modes": false, "highest_frequency_cm-1": 552, "optical_frequencies_at_gamma_cm-1": [153, 158, 161, 189, 189, 204, 217, 240, 242, 242, 248, 251, 252, 276, 281, 282, 285, 289, 293, 297, 307, 325, 330, 343, 349, 355, 359, 360, 398, 402, 412, 413, 479], "highest_longitudinal_frequency_at_gamma_cm-1": 552, "frequencies_at_zone_boundary_cm-1": {"q = (0, 0, 1/2)": [109, 109, 127, 127, 150, 185, 190, 202, 211, 222, 229, 244, 245, 247, 254, 260, 269, 271, 279, 286, 292, 294, 296, 304, 322, 325, 336, 348, 352, 360, 399, 406, 412, 412, 521, 533], "q = (1, 0, 0) ≡ (0, 1, 0)": [117, 122, 130, 147, 152, 162, 183, 189, 199, 200, 217, 222, 234, 241, 253, 261, 267, 277, 279, 285, 288, 288, 292, 307, 317, 325, 335, 352, 356, 356, 390, 405, 405, 472, 497, 530], "q = (1/2, 1/2, 0)": [119, 124, 139, 150, 153, 185, 186, 194, 199, 215, 223, 230, 233, 236, 260, 263, 271, 278, 283, 283, 288, 290, 292, 312, 312, 320, 322, 332, 352, 357, 412, 415, 428, 437, 492, 520], "q = (1/2, 1/2, 1/2)": [121, 129, 142, 156, 166, 167, 169, 187, 190, 195, 208, 213, 240, 248, 258, 259, 267, 272, 278, 279, 280, 283, 288, 292, 310, 322, 326, 340, 354, 356, 386, 432, 446, 473, 479, 505], "q = (1, 0, 1/2) ≡ (0, 1, 1/2)": [131, 136, 142, 165, 168, 176, 186, 190, 191, 192, 204, 226, 249, 255, 258, 265, 270, 272, 277, 279, 284, 285, 287, 288, 310, 317, 320, 337, 338, 357, 424, 428, 447, 463, 476, 483]}, "dispersion_cm-1": {"(ζ, 0, 0)": {"ζ = 0": [0, 0, 0, 154, 158, 161, 189, 190, 204, 217, 240, 242, 247, 251, 252, 270, 276, 281, 285, 289, 293, 297, 307, 325, 330, 335, 343, 355, 358, 359, 398, 402, 412, 413, 479, 551], "ζ = 1/2*": [115, 116, 143, 156, 158, 169, 190, 191, 192, 215, 220, 238, 241, 254, 257, 260, 270, 276, 277, 281, 284, 285, 298, 309, 313, 320, 322, 335, 357, 358, 404, 408, 428, 465, 468, 528], "ζ = 1": [117, 122, 130, 147, 152, 162, 183, 189, 199, 200, 217, 222, 234, 241, 253, 261, 267, 277, 279, 285, 288, 288, 292, 307, 317, 325, 335, 352, 356, 356, 390, 405, 405, 472, 497, 530]}, "(0, ζ, 0)": {"ζ = 0": [0, 0, 0, 153, 158, 161, 189, 189, 204, 217, 240, 242, 248, 251, 252, 262, 281, 282, 285, 289, 293, 297, 302, 325, 330, 343, 349, 355, 359, 360, 396, 402, 403, 412, 479, 552], "ζ = 1/2*": [70, 70, 114, 150, 160, 168, 171, 194, 203, 208, 223, 225, 243, 250, 250, 259, 273, 280, 283, 286, 288, 304, 306, 321, 326, 338, 345, 346, 352, 357, 371, 379, 440, 454, 474, 544], "ζ = 1": [117, 122, 130, 147, 152, 162, 183, 189, 199, 200, 217, 222, 234, 241, 253, 261, 267, 277, 279, 285, 288, 288, 292, 307, 317, 325, 335, 352, 356, 356, 390, 405, 405, 472, 497, 530]}, "(0, 0, ζ)": {"ζ = 0": [0, 0, 0, 154, 158, 162, 189, 189, 204, 217, 240, 242, 245, 249, 252, 276, 281, 282, 285, 289, 292, 293, 307, 325, 330, 331, 343, 355, 359, 359, 398, 402, 412, 413, 479, 551], "ζ = 1/4*": [65, 66, 109, 149, 149, 162, 185, 192, 199, 229, 231, 242, 248, 251, 252, 274, 276, 280, 285, 291, 295, 296, 299, 312, 322, 329, 341, 342, 356, 360, 398, 405, 412, 413, 498, 546], "ζ = 1/2": [109, 109, 127, 127, 150, 185, 190, 202, 211, 222, 229, 244, 245, 247, 254, 260, 269, 271, 279, 286, 292, 294, 296, 304, 322, 325, 336, 348, 352, 360, 399, 406, 412, 412, 521, 533]}}, "density_of_states": {"bin_width_cm-1": 40, "percent_of_modes": [0, 1, 3, 9, 13, 10, 17, 18, 13, 4, 5, 5, 3, 2]}, "mean_frequency_cm-1": 280, "mean_frequency_by_element_cm-1": {"Sr": 163, "Ca": 232, "O": 338}, "debye_temperature_of_the_mean_frequency_K": 536, "widest_gap_cm-1": 0, "zero_point_energy_meV_per_atom": 52.0, "vibrational_free_energy_meV_per_atom": {"50 K": 52, "100 K": 51, "200 K": 42, "298 K": 24, "600 K": -70, "1000 K": -252}, "vibrational_entropy_J_per_K_mol_atoms": {"50 K": 0.6, "100 K": 4.1, "200 K": 13.4, "298 K": 21.3, "600 K": 37.3, "1000 K": 49.7}, "isochoric_heat_capacity_J_per_K_mol_atoms": {"50 K": 2.0, "100 K": 8.8, "200 K": 17.8, "298 K": 21.2, "600 K": 23.9, "1000 K": 24.6}, "isochoric_specific_heat_at_298_K_J_per_g_K": 0.663, "mean_on_site_force_constant_N_per_m": {"Sr": 162, "Ca": 141, "O": 115}, "rms_displacement_along_one_axis_at_298_K_Å": {"Sr": 0.069, "Ca": 0.073, "O": 0.079}, "rms_displacement_along_one_axis_at_0_K_Å": {"Sr": 0.037, "Ca": 0.045, "O": 0.058}, "rms_displacement_by_axis_at_298_K_Å": {"Sr": {"a": 0.069, "b": 0.069, "c": 0.069}, "Ca": {"a": 0.073, "b": 0.073, "c": 0.072}, "O": {"a": 0.079, "b": 0.079, "c": 0.079}}}, "structure": {"cell": {"a": 5.954, "b": 10.314, "c": 5.949, "beta": 109.48}, "sites": [["Sr", "2a", 0, 0, 0], ["Ca", "2d", 0, 0.5, 0.5], ["Ca", "4g", 0, 0.3334, 0], ["Ca", "4h", 0, 0.1683, 0.5], ["O", "4i", 0.2582, 0, 0.7435], ["O", "8j", 0.2433, 0.3281, 0.7462]], "relaxed_in": "r²SCAN", "starting_structure": "a calculated one from the Alexandria database"}, "ground_state": {"method": "r²SCAN", "program": "dft", "energy_above_hull_meV_per_atom": 19, "magnetic_order": "none"}, "notes_on_the_results": {"notes": ["The zone's boundary is listed only where a wave doubles the cell. The softest mode there has 56% of its kinetic energy on Sr and 35% on Ca, and moves the atoms mostly along b. Sr moves furthest.", "The spectrum has no gap wider than 6 cm⁻¹."]}, "run_times": {"this_property": ["r²SCAN single point, 99 runs: from 12 s (12 atoms, 4×4×4 k-mesh) to 31 s (24 atoms, 32 k-points) on 4 vCPUs (AMD EPYC), summing to 39 min.", "r²SCAN DFPT permittivity and Born charges with their ground state (12 atoms, 60 k-points, further k-points of its own for the field's response): 12 s on 16 vCPUs (AMD EPYC).", "phonopy, phonon spectrum and thermal properties from given force constants (12 atoms): 18 s on 4 vCPUs (Intel Xeon).", "phonopy, phonon density of states from given force constants (12 atoms): 7 s on 4 vCPUs (Intel Xeon).", "phonopy, phonon dispersion from given force constants (12 atoms): 1 s on 4 vCPUs (Intel Xeon).", "Together these used 2.7 vCPU-hours."]}}